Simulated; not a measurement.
{"formula": "Rh4IrAl5", "space_group": "P4/mmm", "property": "relaxed structure and formation energy", "method": {"name": "r²SCAN", "program": "dft", "known_error": "On alloys and other crystals with few anions or none in our tests, it missed measured formation enthalpies by 0.05 eV per atom and volumes by 1.5% on average. Its competing phases and elements may have used any of our builds. Put on one zero, their energies agreed within 0.13 meV per atom in nine of ten, but about one magnetic run in fifty ended in another state."}, "notes": ["A learned potential took the relaxation's first steps, and DFT finished it. No distortion of lower symmetry was looked for, except any that an order of spins or orbitals brings, so the crystal may be unstable against one.", "The values with spin–orbit coupling rest on a further run, with no atom moved. All the others leave it out.", "The hull is built from a list of measured and predicted phases of these elements, in the same method. Most of those were relaxed by a learned potential and then loosely by DFT, which in a few left the potential's cell as it was.", "In our tests the cohesive energies of 22 transition metals missed by 0.4 eV per atom on average, and a compound carries its elements' errors in proportion.", "The states at the Fermi level are averaged over about 0.1 eV.", "A label such as Rh1 counts that element's sites, in the structure's order.", "The formation energy is relative to fcc Rh, fcc Ir and fcc Al.", "Our list of phases has no other structure of this formula, so none was compared."], "values": {"formation_energy_eV_per_atom": -1.142, "energy_above_hull_meV_per_atom": 1, "cohesive_energy_eV_per_atom": 5.83, "band_gap_eV": 0.0, "states_at_fermi_level_per_eV_per_atom": 0.22, "unenhanced_sommerfeld_coefficient_mJ_per_K2_per_mol_of_atoms": 0.52, "density_g_per_cm3": 9.26, "volume_Å3_per_atom": 13.24, "magnetic_order": "none", "formation_energy_with_spin_orbit_eV_per_atom": -1.133, "band_gap_with_spin_orbit_eV": 0.0, "states_at_fermi_level_with_spin_orbit_per_eV_per_atom": 0.22, "dimensions_of_bonding": 3, "is_polar": false, "nearest_neighbours_Å": {"Rh–Al": 2.58, "Ir–Al": 2.59}, "neighbours": {"Rh1": "8 Al at 2.58 Å, 5 Rh (1 at 2.97 and 4 at 2.98 Å) and 1 Ir at 2.99 Å", "Rh2": "8 Al at 2.58 Å and 6 Rh (1 at 2.97 and 5 at 2.98 Å)", "Ir": "8 Al at 2.59 Å, 4 Ir at 2.98 Å and 2 Rh at 2.99 Å", "Al1": "8 Rh at 2.58 Å and 6 Al (2 at 2.97 and 4 at 2.98 Å)", "Al2": "4 Rh at 2.58 Å, 4 Ir at 2.59 Å and 6 Al (1 at 2.97, 4 at 2.98 and 1 at 3.03 Å)", "Al3": "8 Rh at 2.58 Å and 6 Al (2 at 2.97 and 4 at 2.98 Å)"}, "lowest_mixture_of_other_formulas": [{"formula": "RhAl", "space_group": "Pm-3m", "share_of_atoms": 0.6, "formation_energy_eV_per_atom": -1.167, "structure_is_from": "the Materials Project"}, {"formula": "RhIrAl2", "space_group": "Fm-3m", "share_of_atoms": 0.4, "formation_energy_eV_per_atom": -1.107, "structure_is_from": "the Materials Project"}], "energy_above_that_mixture_meV_per_atom": 1}, "structure": {"cell": {"a": 2.98, "c": 14.914}, "sites": [["Rh", "2g", 0, 0, 0.2007], ["Rh", "2g", 0, 0, 0.4002], ["Ir", "1a", 0, 0, 0], ["Al", "1d", 0.5, 0.5, 0.5], ["Al", "2h", 0.5, 0.5, 0.1015], ["Al", "2h", 0.5, 0.5, 0.3007]], "relaxed_in": "r²SCAN", "before_relaxation": {"source": "a calculated one from the Open Quantum Materials Database", "space_group": "P4/mmm", "cell": {"a": 3.004, "c": 15.039}, "sites": [["Rh", "2g", 0, 0, 0.2007], ["Rh", "2g", 0, 0, 0.4002], ["Ir", "1a", 0, 0, 0], ["Al", "1d", 0.5, 0.5, 0.5], ["Al", "2h", 0.5, 0.5, 0.1014], ["Al", "2h", 0.5, 0.5, 0.3006]]}}, "notes_on_the_results": {"notes": ["The relaxed crystal is itself among the listed phases, one from OQMD.", "No lower state came from starting with parallel spins.", "Its electrons could fill whole bands, but these overlap the next by at least 1.38 eV."]}, "run_times": {"relaxation_and_ground_state": ["The learned potential PET-MAD, first guess at the structure, which DFT may not use (10 atoms): 9 s on 4 vCPUs (AMD EPYC).", "r²SCAN single point (10 atoms, 64 k-points, spin-polarised): 8 s on 4 vCPUs (AMD EPYC).", "r²SCAN relaxation, 2 runs (10 atoms): 9 s (676 k-points, 4 steps) and 10 s (324 k-points, 5 steps) on 16 vCPUs (AMD EPYC).", "r²SCAN single point, 4 runs (10 atoms): from 7 s (288 k-points, light settings) to 15 s (676 k-points) on 4 vCPUs (AMD EPYC), summing to 46 s.", "r²SCAN single point with band energies (10 atoms, 507 k-points, bands at 169 k-points): 11 s on 16 vCPUs (AMD EPYC).", "r²SCAN single point with density of states (10 atoms, 162 k-points, 1,296-point k-mesh for the density of states): 18 s on 4 vCPUs (AMD EPYC).", "r²SCAN+SOC single point with density of states (10 atoms, 162 k-points, 1,296-point k-mesh for the density of states): 17 s on 16 vCPUs (AMD EPYC).", "Together these used 18 vCPU-minutes."]}}